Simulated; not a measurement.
{"formula": "PaPu2F12", "space_group": "C2/m", "property": "magnetic ground state among collinear orders", "method": {"name": "r²SCAN+U (U = 1 eV on Pu)", "program": "dft", "known_error": "Our tests don't give its error for the magnetic order of a compound of Np or Pu, and it can choose the wrong order, or give one to a crystal that really has none."}, "notes": ["The moments are spins alone, and a site's is that within a sphere whose radius is about 0.4 of its atom's shortest bond.", "A label such as Pu1 counts that element's sites, in the structure's order.", "The values with spin–orbit coupling rest on a further run, with no atom moved and the spins started along c. All the others leave it out. A small change in an actinide's spin doesn't show that the coupling matters little.", "The polarisation is averaged over about 0.1 eV.", "Few compounds of Pa have been made, so a missing competing phase is likelier than usual.", "The moments on plutonium are the spins alone, without the orbital moment, which opposes the spin and is usually as large or larger. The real moments on plutonium, and their order, may be quite different, or they may vanish. With five 5f electrons plutonium's real moment is about 1 μB at most, and with six it is zero, so a larger spin here doesn't mean a larger real moment."], "caution": "Some of these results are doubtful; see the notes after them.", "values": {"magnetic_order": "ferromagnetic", "kind_of_order_is_decided_in_this_method": false, "net_moment_μB_per_formula_unit": 9.0, "magnetisation_T": 0.45, "site_moments_μB": {"Pa": 0.04, "Pu1": 3.92, "Pu2": 4.05}, "spin_polarisation_at_fermi_level_percent": 100, "whole_band_gap_of_the_insulating_spin_eV": 4.24, "with_spin_orbit": {"sizes_of_spin_moments_μB": {"Pu": {"from": 3.75, "to": 3.87}}, "net_spin_moment_μB_per_formula_unit": 8.66}, "without_it_on_the_same_k_points": {"sizes_of_spin_moments_μB": {"Pu": {"from": 3.92, "to": 4.05}}, "net_spin_moment_μB_per_formula_unit": 9.0}, "list_of_orders": [{"order": "parallel spins", "energy_meV_per_magnetic_atom": 0}, {"order": "spins opposed in none of the Pu2–Pu2 pairs at 3.79 Å, none of the Pu1–Pu2 pairs at 4.45 Å, none of the Pu1–Pu1 pairs at 4.50 Å, none of the Pu1–Pu2 pairs at 4.54 Å and all at 5.80 Å", "energy_meV_per_magnetic_atom": 0.5}, {"order": "spins opposed in all of the Pu2–Pu2 pairs at 3.79 Å, none of the Pu1–Pu2 pairs at 4.45 Å, none of the Pu1–Pu1 pairs at 4.50 Å, none of the Pu1–Pu2 pairs at 4.54 Å and half at 5.80 Å", "energy_meV_per_magnetic_atom": 0.7}, {"order": "spins opposed in none of the Pu2–Pu2 pairs at 3.79 Å, all of the Pu1–Pu2 pairs at 4.45 Å, all of the Pu1–Pu1 pairs at 4.50 Å, all of the Pu1–Pu2 pairs at 4.54 Å and half at 5.80 Å", "energy_meV_per_magnetic_atom": 13.8}]}, "structure": {"cell": {"a": 13.332, "b": 10.715, "c": 8.353, "beta": 129.14}, "sites": [["Pa", "4g", 0, 0.2187, 0], ["Pu", "4i", 0.1927, 0, 0.8188], ["Pu", "4i", 0.3524, 0, 0.4854], ["F", "2a", 0, 0, 0], ["F", "2c", 0, 0, 0.5], ["F", "4h", 0, 0.3804, 0.5], ["F", "4i", 0.228, 0, 0.5891], ["F", "4i", 0.2921, 0, 0.1576], ["F", "8j", 0.0585, 0.3585, 0.2407], ["F", "8j", 0.0694, 0.1427, 0.8376], ["F", "8j", 0.1738, 0.3385, 0.0845], ["F", "8j", 0.1852, 0.1483, 0.2815]], "relaxed_in": "r²SCAN+U (U = 1 eV on Pu)", "starting_structure": "a guess, made by putting other elements into another crystal's structure, and relaxing or resizing it with learned potentials"}, "ground_state": {"method": "r²SCAN+U", "program": "dft", "energy_above_hull_meV_per_atom": 21}, "notes_on_the_results": {"notes": ["By their coarse meshes of k-points, the list's energies can be several meV off.", "The magnetic order is undecided, since the lowest states are too close to rank with confidence. One of them has opposed spins and no net moment, and the values are for another. The pairs that F bridges at over 140° are Pu–F–Pu at 4.45 to 4.54 Å (155 to 180°).", "This is the lowest state found from 26 collinear starts. The list's distances and energies, per Pu, are from rougher runs with fewer k-points, on the structure relaxed from parallel spins. With the full k-points, and relaxed only where that promised a gain, the best other state lies 0.5 meV per Pu higher. The list leaves out further states, from +1.9 up.", "The electrons with a U may settle in several states, and this is the lowest that a search found in this cell. A run that starts from free atoms' orbitals, with high parallel spins, ends instead in another metallic state. That lies 13 meV per atom above the lowest state that a search of the orbitals finds, with both on a starting guess that a learned potential had relaxed and DFT hadn't.", "The ground state's Fermi level lies less than 0.1 eV above a gap of about 1.4 eV, with 2 electrons between them for every 30 atoms, and about 0.1 eV below a gap of about 0.4 eV, with 2 holes between them for every 30 atoms. It is a half-metal, with its gap in the minority spin. r²SCAN puts the filled 5f levels of protactinium too high and the empty ones too low, which can close a gap, and then makes its magnetic order and spin polarisation unreliable. Such salts are usually insulators, so the real crystal may well have a gap."]}}